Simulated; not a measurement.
{"formula": "VFe4Ga", "space_group": "C2/m", "property": "magnetocrystalline anisotropy and orbital moments", "method": {"name": "r²SCAN with spin–orbit coupling, in the projected form, by second variation, summed by tetrahedra, without the spins' canting", "program": "dft", "known_error": "On 20 ferromagnetic metals in our tests, given their measured structures and orders, it had the measured easy direction for 16 and the anisotropy constant within a factor of two for 10, but another order can reverse its sign. r²SCAN has no unique form for spins that can tilt. On 60 random magnets with small cells, in the DFT code but with smearing, older PAW data and coarser k-meshes, the spin–orbit part in its multicollinear form, which we trust less, differed from the projected form's by a median of 21%, and had the other sign for 6."}, "notes": ["In the calculated order, spins are parallel out to 2.48 Å, and opposed in all of the Fe2–V pairs at 2.50 Å and in none of the Fe1–Fe1 pairs at 2.51 Å. An element's sites are numbered as they come in the structure. The real crystal's pattern can be another.", "The anisotropy field is 2K/M, the magnetic hardness is √(K/μ₀M²), and the bound on the energy product is for a coercivity as large as that field.", "The anisotropy is for 0 K, and includes the dipolar energy. We haven't tested the orbital moments against measurements.", "The remaining notes are on the crystal's structure and ground state.", "r²SCAN puts the magnetic metals Cr, Fe and Co too low in energy beside many of their compounds, so one that has been made can seem unstable, most of all where that element is among its competing phases.", "r²SCAN can give a metal moments that are too large, or that the real one lacks, and can choose the wrong order."], "values": {"anisotropy_constant_MJ_per_m3": 0.56, "anisotropy_energy_meV_per_magnetic_atom": 0.051, "easy_axis": "b", "hard_axis": "[0.29 0 1]", "direction_is_clear_of_the_k_point_error": true, "anisotropy_field_T": 1.1, "magnetic_hardness_parameter": 0.66, "bound_on_the_energy_product_kJ_per_m3": 323, "spin_magnetisation_T": 1.27, "orbital_moments_μB": {"spins along b": {"V": -0.032, "Fe1": 0.061, "Fe2": 0.063}, "spins along [1 0 −0.21]": {"V": -0.023, "Fe1": 0.057, "Fe2": 0.062}}}, "structure": {"cell": {"a": 8.955, "b": 2.951, "c": 5.895, "beta": 108.7}, "sites": [["V", "2a", 0, 0, 0], ["Fe", "4i", 0.3259, 0, 0.6697], ["Fe", "4i", 0.3322, 0, 0.1615], ["Ga", "2c", 0, 0, 0.5]], "relaxed_in": "r²SCAN", "starting_structure": "a calculated one from the Alexandria database"}, "ground_state": {"method": "r²SCAN", "program": "dft", "energy_above_hull_meV_per_atom": 46, "magnetic_order": "ferrimagnetic"}, "notes_on_the_results": {"notes": ["Spin–orbit coupling is added to the collinear state by second variation. In r²SCAN the spin moments within atomic spheres are V −1.48, Fe1 2.62, Fe2 2.55, Ga −0.08 μB. The magnetic atoms are taken to be those of V, Fe1 and Fe2.", "The easiest direction is b. Spins along [1 0 −0.21] cost 0.051 meV per magnetic atom more, and along [0.29 0 1], the hardest, 0.114. The barrier between the first two is K = 0.56 MJ/m³, to within about 0.06 from the k-points and how they are summed.", "In meV per magnetic atom, the energy along [1 0 −0.21] less that along b is made of +0.0377 from spin–orbit coupling in second variation with smearing, −0.0103 from removing the smearing and +0.0237 from the dipolar fields between the atoms (without a sample's shape). Half the change in each element's spin–orbit energy is V +0.0081, Fe +0.0359, Ga −0.0047. That splits what two elements cause together equally between them, and would add up to the first part if second order were exact.", "Orbital moments are means over a site's atoms, projected on orthogonalised (Löwdin) atomic orbitals, in second variation, and positive where parallel to the atom's spin.", "The dipolar part is summed over the spin density of the run without spin–orbit coupling. It leaves out each atom's field on itself, taking an atom to be all the points that lie nearest to it. With touching spheres as the atoms, it would be +0.0239 meV per magnetic atom, in place of +0.0237.", "In its projected form, r²SCAN sees the spin density only along the direction that is being tested, so a tilt of the spins away from that direction has no exchange field. Symmetry lets the spins cant when they lie along some of these directions. The projected form leaves out the energy of that canting, which can exceed the whole anisotropy, and reverse its sign.", "The finest k-mesh has 4,704 points. The directions' energies are summed on it by tetrahedra, which have no smearing but converge more slowly with the k-mesh. The density, the spin and orbital moments and the elements' shares have a Gaussian smearing of 0.1 eV. The PAW data and the cutoff, of 561 eV, are the defaults of the DFT code."]}, "run_times": {"this_property": ["r²SCAN single point (6 atoms, 588 k-points, spin-polarised): 22 s on 4 vCPUs (Intel Xeon).", "NumPy and SciPy, dipolar sum over the spin density: 2 s on 4 vCPUs (Intel Xeon).", "r²SCAN single point with force-theorem magnetic anisotropy, continued from the converged state (6 atoms, 588 k-points, 4,704-point k-mesh for the non-self-consistent bands, spin-polarised): 4.8 min on 4 vCPUs (Intel Xeon).", "Together these used 21 vCPU-minutes."]}}